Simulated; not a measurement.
{"formula": "Ca3PtSn3Ge2", "space_group": "P-62m", "property": "Mössbauer parameters", "of": {"nucleus": "119Sn"}, "method": {"name": "r²SCAN", "program": "dft", "known_error": "In our tests its isomer shifts missed 27 measured ones by 0.12 mm/s on average, and its splittings were typically a quarter off, and too large for tin(II)."}, "notes": ["The parameters are for atoms at rest. Velocities are for the γ ray of 23.87 keV. The splitting has the sign of eQVzz, for the excited level's tabulated quadrupole moment Q of −132 mb (Stone, IAEA, INDC(NDS)-0833, 2021).", "The isomer shift is against CaSnO₃ or SnO₂, from the density at the nucleus by a straight line that is fitted to the measured shifts of 27 sites. How well it ranks similar crystals hasn't been tested.", "Spin–orbit coupling is left out, which can move the gradients at and beside Pt and Sn. In our tests it moved some heavy elements' by next to nothing, and Bi's in Bi₂Se₃ by over half."], "values": {"sites": {"Sn": {"isomer_shift_mm_per_s": 2.14, "quadrupole_splitting_mm_per_s": 0.96, "Vzz_1e21_V_per_m2": -11.6, "asymmetry": 0.08, "Vzz_axis": "along c"}}}, "structure": {"cell": {"a": 7.512, "c": 4.373}, "sites": [["Ca", "3f", 0.4093, 0, 0], ["Pt", "1a", 0, 0, 0], ["Sn", "3g", 0.7566, 0, 0.5], ["Ge", "2d", "1/3", "2/3", 0.5]], "relaxed_in": "r²SCAN", "starting_structure": "a calculated one from the Alexandria database"}, "ground_state": {"method": "r²SCAN", "program": "dft", "energy_above_hull_meV_per_atom": 41, "magnetic_order": "none"}, "notes_on_the_results": {"notes": ["By Löwdin's projections, Sn's valence shell holds 1.45 s and 2.72 p electrons, of which the p orbital along the axis of Vzz holds 1.07 electrons, and the two across it 0.83 each on average. These counts move charge from anions to cations, so they compare only between sites with like neighbours, and to about 0.03 electron. In our tests such counts followed large changes of a gradient, but not always those of about 10%. In a few test crystals an s electron was worth about +3.6 mm/s of shift, and a p electron −0.4."]}, "run_times": {"this_property": ["r²SCAN single point with electric field gradients (9 atoms, 2,299 k-points): 19 s on 16 vCPUs (AMD EPYC).", "r²SCAN single point with electric field gradients (9 atoms, 1,215 k-points): 47 s on 4 vCPUs (AMD EPYC).", "r²SCAN single point (9 atoms, 539 k-points): 34 s on 4 vCPUs (AMD EPYC).", "Together these used 10 vCPU-minutes."]}}